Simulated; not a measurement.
{"formula": "Sc5TiIn2", "space_group": "Amm2", "property": "plasma frequency and Fermi velocity", "method": {"name": "r²SCAN", "program": "The DFT code and BoltzTraP2 26.3.1", "known_error": "In our tests on 28 metals, its plasma frequencies missed the measured ones by 13% in the median and were mostly too high, most of all in the magnets Fe and FeSn, at 1.7 and 2.6 times the measured."}, "notes": ["BoltzTraP2 interpolated the bands from 195 irreducible k-points. The sums over the Fermi surface are at 300 K, without spin–orbit coupling. The plasma frequency is Drude's, unscreened. All electrons are taken to have one mean free path λ, which isn't calculated. Correlations that make electrons heavier are left out.", "These are the figures of the magnetic order that is given, and can change much with that order.", "The remaining notes are on the crystal's structure and ground state.", "r²SCAN can give a metal moments that are too large, or that the real one lacks, and can choose the wrong order."], "structure": {"cell": {"a": 5.129, "b": 6.414, "c": 10.872}, "sites": [["Sc", "2a", 0, 0, 0], ["Sc", "4d", 0, 0.2507, 0.2546], ["Sc", "4e", 0.5, 0.2444, 0.5777], ["Ti", "2b", 0.5, 0, 0.3263], ["In", "2a", 0, 0, 0.5001], ["In", "2b", 0.5, 0, 0.8315]], "relaxed_in": "r²SCAN", "starting_structure": "a calculated one from the Open Quantum Materials Database"}, "values": {"plasma_frequency_eV": 1.82, "rms_fermi_velocity_1e5_m_per_s": 2.54, "resistivity_times_mean_free_path_1e-16_ohm_m2": 42.3, "lowest_plasma_frequency_eV": 1.76, "highest_plasma_frequency_eV": 1.86, "resistivity_times_mean_free_path_along_best_axis_1e-16_ohm_m2": 40.1, "resistivity_times_mean_free_path_along_worst_axis_1e-16_ohm_m2": 44.7, "spin_polarisation_of_current_percent": -15}, "ground_state": {"method": "r²SCAN", "program": "dft", "energy_above_hull_meV_per_atom": 17, "magnetic_order": "ferromagnetic"}, "notes_on_the_results": {"notes": ["The plasma frequency is 1.86 eV along c, 1.85 along a and 1.76 along b, with a root mean square of 1.82.", "The resistivity times λ is 40.1 × 10⁻¹⁶ Ω m² along c, 42.3 along b and 44.7 along a, with a harmonic mean of 42.3.", "The mean plasma frequency is 1.19 eV for the majority spin and 1.38 eV for the minority spin, which add in squares. In these sums the two spins have 0.33 and 0.11 states per eV and atom, with root-mean-square velocities of 1.91 and 3.84 × 10⁵ m/s. With one relaxation time, the current's spin polarisation is 15%, in favour of the minority spin."]}, "run_times": {"this_property": ["r²SCAN single point with band energies, 3 runs (8 atoms, 504 k-points, spin-polarised): from 27 s (bands at 80 k-points) to 52 s (bands at 320 k-points) on 16 vCPUs (AMD EPYC), summing to 1.8 min.", "BoltzTraP2, band interpolation and Boltzmann transport, 2 runs (8 atoms): 3 s (14 bands, 80 irreducible k-points) and 5 s (15 bands, 195 irreducible k-points) on 4 vCPUs (AMD EPYC).", "Together these used 30 vCPU-minutes."]}}